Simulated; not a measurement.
{"formula": "Bi2Se3", "space_group": "Pnma", "property": "point defect", "of": {"defect": "F on Se's site", "site": ["Se", "4c", 0.2161, 0.25, 0.3027]}, "method": {"name": "r²SCAN+rVV10 supercell at one k-point, searched from several starting structures in PBEsol, corrected for its size, and set against HSE06's band edges", "program": "VASP 6.6.1, with our DFT code for the band edges and the permittivity, and pydefect 0.10.1 for the correction", "known_error": "Twenty donors' levels were 0.15 eV from measured ones on average, but the seven deeper than 0.1 eV were 0.4 off and the worst 1.4; formation energies were 0.5 eV off for Schottky and Frenkel pairs, nearly all in halides, and a like calculation of neutral oxygen vacancies was 0.8 eV off."}, "notes": ["The remaining notes are on the crystal's structure and ground state.", "A real form can lie above another if it is made at high pressure or temperature. DFT can also misrank two forms, as r²SCAN puts rutile above anatase, and hcp Co above bcc.", "Without spin–orbit coupling, the gap in r²SCAN+rVV10 of a compound of Pb, Bi or Po can be far wider than the real one, as it is in PbTe and Bi₂Te₃.", "With spin–orbit coupling a gap in r²SCAN+rVV10 is usually too narrow, so it needn't be nearer the real one than the gap without."], "caution": "Some of these results are doubtful; see the notes after them.", "values": {"host_band_gap_eV": 1.53, "stable_charges": [1, -1], "further_charges_may_be_stable": true, "transition_levels": [{"charges": "+1/-1", "above_valence_band_eV": 1.47, "below_conduction_band_eV": 0.06}], "formation_energy_with_fermi_level_at_valence_band_top_eV": {"+1": -0.49, "-1": 2.45}, "formation_energy_with_fermi_level_in_mid_gap_eV": 0.27, "growth_for_these_energies": {"favours_the_defect": "most", "chemical_potentials_from_elements_at_0_K_eV": {"F": -3.54, "Se": -0.68}, "in_equilibrium_with": ["solid Bi₈Se₉ from the Materials Project", "solid BiF₃ from the Materials Project"]}}, "structure": {"cell": {"a": 11.963, "b": 4.121, "c": 11.541}, "sites": [["Bi", "4c", 0.0147, 0.25, 0.171], ["Bi", "4c", 0.3449, 0.25, 0.9614], ["Se", "4c", 0.0534, 0.25, 0.633], ["Se", "4c", 0.2161, 0.25, 0.3027], ["Se", "4c", 0.3745, 0.25, 0.5531]], "relaxed_in": "r²SCAN+rVV10", "starting_structure": "a measured one from the Crystallography Open Database"}, "ground_state": {"method": "r²SCAN+rVV10", "program": "our DFT code", "energy_above_hull_meV_per_atom": 11, "magnetic_order": "none"}, "notes_on_the_results": {"notes": ["Charges from +1 to −1 were calculated, in a supercell of 60 atoms whose images lie 11.5 Å apart. There, at one mean-value k-point, away from Γ, VASP relaxed eleven defect structures with PBEsol, and then, with r²SCAN+rVV10, the best at each charge that the defect held. A relaxation stops, often at its first step in the second functional, once it is predicted to gain under 4 meV more in the first or 8 meV in the second, and that gain is counted. One that runs out of steps may have up to 50 meV left. The size correction (after Kumagai and Oba) uses a static permittivity of 19 to 109 by axis. Of three sites it is on the one that is lowest at a charge of +1, by 0.03 and 0.27 eV in PBEsol. Its other charges were started only there, and on another site its levels may differ.", "Aligned by the mean electrostatic potential, HSE06's valence-band top lies 0.19 eV below r²SCAN+rVV10's, and its conduction-band bottom 0.08 eV above r²SCAN+rVV10's, whose gap is 1.26 eV with the supercell's settings. These values leave out spin–orbit coupling, which narrows the ground state's gap by 0.48 eV. Unless it is said below, a deep level stays put while those edges move, so its depth changes by that edge's shift.", "The level (+1/−1) takes more than one electron at once, but there the charge 0 lies 0.06 eV higher by a hydrogen-like estimate, so near that a negative U isn't shown.", "At a charge of +1, it has 3 Bi at 2.46 to 2.68 Å and 1 Se at 3.50 Å, where Se had 3 Bi at 2.85 Å and 1 Se at 3.46 Å, and lies 0.9 Å off the site. At a charge of −1, it has 2 Bi at 2.29 to 2.43 Å and 1 Se at 3.37 Å, where Se had 3 Bi at 2.85 Å and 1 Se at 3.46 Å (of which 1 Bi is now 3.50 Å away), and lies 1.1 Å off the site, and one Bi atom has moved 1.0 Å towards the defect's site.", "F₂ is taken as no richer than at 1000 K and 1 bar, and all else is at 0 K. With the Fermi level less than 0.49 eV above the valence-band top its energy is below zero, so it would form until it had pushed the Fermi level back.", "The level (+1/−1) lies so near the conduction-band bottom that the charge −1 may not be stable. Only the nearest neighbours are listed, so longer bonds may be left out.", "The remaining notes are on the crystal's structure and ground state.", "The crystal lies 11 meV per atom above another structure of this formula, a measured one (COD 9011965) in space group R-3m.", "The ground state's band edges weren't searched for again with spin–orbit coupling, so its gap with that may be too wide."]}, "run_times": {"this_property": ["Our DFT code, r²SCAN single point (20 atoms, 20 k-points): 21 s on 4 vCPUs (AMD EPYC).", "Our DFT code, r²SCAN single point (20 atoms, 84 k-points): 16 s on 16 vCPUs (AMD EPYC).", "Our DFT code, r²SCAN single point with band energies, 4 runs (20 atoms, 20 k-points): from 13 s (bands at 22 k-points) to 20 s (bands at 55 k-points) on 16 vCPUs (AMD EPYC), summing to 68 s.", "Our DFT code, r²SCAN single point with band energies (20 atoms, 32 k-points, bands at 4 k-points): 22 s on 4 vCPUs (AMD EPYC).", "Our DFT code, HSE06 single point with band energies (20 atoms, 32 k-points, bands at 5 k-points): 4.8 min on 32 vCPUs (AMD EPYC).", "Our DFT code, r²SCAN DFPT Γ-point phonons, permittivity and Born charges with their ground state (20 atoms, 40 k-points, further k-points of its own for the field's response): 4.8 min on 16 vCPUs (AMD EPYC).", "pydefect, finite-size charge corrections, 10 runs: 2 to 3 s each on 4 vCPUs, summing to 23 s.", "Its runs, timed or not, include those on the perfect crystal, and any on an element, but not those behind its hull of competing phases."]}}